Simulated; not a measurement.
{"formula": "C6H22CuN4O8", "space_group": "P-1", "property": "refractive index and optical absorption", "method": {"name": "r²SCAN+rVV10 by independent particles, moved to HSE06's gap, without excitons, local fields, phonons or spin–orbit coupling", "program": "dft", "known_error": "We have no test on magnets, and in our tests on 54 other crystals with direct gaps over 1.2 eV, it missed the refractive index measured below the gap by 3% on average."}, "notes": ["The onsets share the error of HSE06's gap. In our tests on nine magnetic oxides of copper, HSE06's gap was always wider than the measured one, by 1.4 eV on average.", "Coordinates of k are in the reciprocal axes of the conventional cell.", "The remaining notes are on the crystal's structure and ground state.", "Without a U, the gap in r²SCAN+rVV10 of a compound with moments on an open d shell can be several times too narrow.", "r²SCAN+rVV10 can choose the wrong magnetic order, or give one to a crystal that really has none."], "caution": "Some of these results are doubtful; see the notes after them.", "values": {"refractive_index_at_long_wavelengths": 1.57, "electronic_permittivity": 2.47, "refractive_index_at_589_nm": 1.58, "refractive_index_at_589_nm_by_polarisation": {"at 32° from b": 1.52, "at 35° from a": 1.6, "at 17° from c": 1.63}, "birefringence_at_long_wavelengths": 0.104, "birefringence_at_589_nm": 0.109, "abbe_number": 70, "onset_of_direct_absorption_at_1_per_μm_eV": 5.82, "onset_above_band_gap_eV": 1.82, "onset_of_direct_absorption_at_10_per_μm_eV": 5.86, "direct_absorption_at_589_nm_per_μm": 0, "efficiency_of_an_ideal_solar_cell_0.5_μm_thick_by_direct_absorption_percent": 0.0}, "structure": {"cell": {"a": 6.385, "b": 7.252, "c": 7.682, "alpha": 111.48, "beta": 94, "gamma": 108.54}, "sites": [["N", "2i", 0.1351, 0.8785, 0.1572], ["N", "2i", 0.2838, 0.1125, 0.9132], ["H", "2i", 0.0129, 0.7194, 0.3368], ["H", "2i", 0.136, 0.9904, 0.6255], ["H", "2i", 0.1309, 0.4119, 0.906], ["H", "2i", 0.192, 0.329, 0.3953], ["H", "2i", 0.2097, 0.4577, 0.2698], ["H", "2i", 0.2308, 0.7945, 0.0949], ["H", "2i", 0.2393, 1.0052, 0.2783], ["H", "2i", 0.1856, 0.6648, 0.7021], ["H", "2i", 0.3536, -0.0022, 0.8753], ["H", "2i", 0.4007, 0.2494, 0.0168], ["H", "2i", 0.4161, 0.693, 0.6345], ["Cu", "1a", 0, 0, 0], ["C", "2i", 0.0491, 0.2563, 0.7862], ["C", "2i", 0.2199, 0.1474, 0.7442], ["C", "2i", 0.4202, 0.273, 0.6832], ["O", "2i", 0.1001, 0.3491, 0.3018], ["O", "2i", 0.3491, 0.7147, 0.7476], ["O", "2i", 0.3841, 0.2584, 0.5139], ["O", "2i", 0.3964, 0.6206, 0.1975]], "relaxed_in": "r²SCAN+rVV10", "starting_structure": "a measured one from the Crystallography Open Database"}, "ground_state": {"method": "r²SCAN+rVV10", "program": "dft", "energy_above_hull_meV_per_atom": 83, "magnetic_order": "ferromagnetic", "kind_of_order_is_decided_in_this_method": false}, "notes_on_the_results": {"notes": ["Every transition is moved up by 2.56 eV, which makes the least direct gap 4.87 eV, as in HSE06. The band gap in HSE06 is 4.00 eV, and without a phonon or the flip of a spin nothing is absorbed between the two.", "The transition across r²SCAN+rVV10's least direct gap, at the zone-boundary point k = (0.5, 0, −0.5), is forbidden or nearly so: its Kane energy 2|p|²/m is under 0.01 eV. No transition at that point up to 3.0 eV higher has a mean Kane energy of 1 eV.", "Direct absorption that is under 1 per μm, but can still matter in a thick piece, begins at the least direct gap of 4.87 eV.", "Some polarisation reaches 1 per μm at 5.81 eV, and at 7.30 eV all of them do, a spread of 1.49 eV. The first polarisation lies at 38° from a and the last at 44° from a, 44° apart. In between, the strongest absorption falls back to 0.00 per μm, at 6.43 eV.", "Up to 12 eV, the mean ε₂, smoothed by 0.1 eV, has 5 peaks, of which the lowest in energy and the most prominent are 0.54 at 6.0 eV, 0.90 at 7.4 eV, 2.5 at 9.2 eV and 1.6 at 11.1 eV.", "The shift exceeds the gap that it corrects, so the strength of the absorption near the edge is uncertain. Where that absorption is strong, the index is uncertain too, even at long wavelengths. In a magnet one shift for all transitions is crude, and those within an ion's own shell, which colour many such crystals, are missing. Local fields, which are strong in a molecule or a molecular ion, would lower the index most along its bonds, and can halve the birefringence, though they hardly changed a carbonate's.", "The remaining notes are on the crystal's structure and ground state.", "Its volume ends 6% smaller than in the measured structure from which it began. The calculation leaves out thermal and zero-point expansion.", "The magnetic order is undecided, since the lowest states are too close to rank with confidence."]}, "run_times": {"this_property": ["HSE06 single point with band energies (41 atoms, 36 k-points, bands at 6 k-points, spin-polarised): 65 s on 16 vCPUs (AMD EPYC).", "r²SCAN+rVV10 single point with independent-particle optics (41 atoms, 160 k-points, 152 bands, k·p interpolation between the k-points, spin-polarised): 89 s on 16 vCPUs (AMD EPYC).", "r²SCAN+rVV10 single point with independent-particle optics (41 atoms, 160 k-points, 1 k-point for the optics, 51 empty bands, spin-polarised): 83 s on 16 vCPUs (AMD EPYC).", "Together these used 63 vCPU-minutes."]}}